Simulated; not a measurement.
{"formula": "Se2Br2", "space_group": "P2_1/c", "property": "orbital make-up of the electronic states", "method": {"name": "r²SCAN+rVV10, with Löwdin's projections of the states", "program": "our DFT code", "known_error": "In our tests on 61 crystals, our DFT code and VASP agreed within 0.05 eV on a centre and 1 point on a share nine times in ten, but another choice of orbitals often changes a share by 10 to 60% of itself, and typically moves a centre by 0.1 eV, or by 0.3 for an early metal's d and 0.7 for a metal's p."}, "notes": ["Our DFT code projects the states on free atoms' orbitals, made orthogonal by Löwdin's method, and our own script averages over energy, so counts and shares are approximate.", "A shell's centre is the mean energy of the middle 80% of its filled states, over all its element's atoms, and its marks are the means around their 10% and 90% points. Its count includes its share of the bonds, so a formally empty shell has one too.", "Energies are from the valence-band top, and states are counted down to −17 eV. A shell may have gaps between its marks, so its centre is a mean and needn't be a level. Weight in a distant band can pull a mark far out, and the centre too.", "The shares of the highest filled and the lowest empty state are means over any states that are degenerate with them. Those within 0.3 eV can differ, since a flatter band nearby can outweigh that state.", "The rest of the states lies in shells that aren't named, such as most elements' outer s, or in no orbital, as between the atoms.", "These states are calculated without spin–orbit coupling, which would split Br 4p and Se 4p.", "The remaining notes are on the crystal's structure and ground state.", "A real form can lie above another if it is made at high pressure or temperature. DFT can also misrank two forms, as r²SCAN puts rutile above anatase, and hcp Co above bcc."], "caution": "The crystal's structure or ground state is in some doubt; see the notes after the results.", "structure": {"cell": {"a": 7.347, "b": 14.042, "c": 4.911, "beta": 95.43}, "sites": [["Se", "4e", 0.1063, 0.139, 0.4203], ["Se", "4e", 0.2938, 0.0441, 0.681], ["Br", "4e", 0.1678, 0.645, 0.8456], ["Br", "4e", 0.454, 0.1492, 0.0146]], "relaxed_in": "r²SCAN+rVV10", "starting_structure": "a measured one from the Crystallography Open Database"}, "values": {"filled_shells": {"Se 4p": {"electrons_per_atom": 3.9, "centre_eV": -2.99, "lower_mark_eV": null, "upper_mark_eV": -0.4}, "Br 4p": {"electrons_per_atom": 5.2, "centre_eV": -2.41, "lower_mark_eV": -4.8, "upper_mark_eV": -0.7}}, "shares_within_0.3_eV_of_the_valence_band_top_percent": {"Se 4p": 59, "Br 4p": 39, "the rest": 2}, "shares_within_0.3_eV_of_the_conduction_band_bottom_percent": {"Se 4p": 58, "Br 4p": 34, "the rest": 8}, "shares_of_the_highest_filled_state_percent": {"Se 4p": 59, "Br 4p": 39, "the rest": 2}, "shares_of_the_lowest_empty_state_percent": {"Se 4p": 57, "Br 4p": 34, "the rest": 9}}, "ground_state": {"method": "r²SCAN+rVV10", "program": "our DFT code", "energy_above_hull_meV_per_atom": 10, "magnetic_order": "none"}, "notes_on_the_results": {"notes": ["Part of Se 4p lies far down, among the s bands, which pull its lower mark down to −7.5 eV, so that isn't given as a value.", "The remaining notes are on the crystal's structure and ground state.", "Another structure of this formula, a measured one (COD 7222752) in space group Aea2, lies 9 meV per atom below the crystal.", "In our tests on crystals of molecules, so narrow a gap in r²SCAN+rVV10 was typically 25 to 40% narrower than HSE06's, which may itself be too narrow."]}, "run_times": {"this_property": ["Our DFT code, r²SCAN+rVV10 single point with density of states (16 atoms, 60 k-points, 384-point k-mesh for the density of states): 76 s on 16 vCPUs (Intel Xeon)."]}}